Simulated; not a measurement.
{"formula": "K2Co(CO3)2·4H2O", "space_group": "P2_1/c", "property": "surface energy and band edges", "of": {"face": "(1 0 -2)", "termination": "H, with K at 0.36 Å beneath it as cut"}, "method": {"name": "r²SCAN+U+rVV10 (U = 2.3 eV on Co) on a slab, with HSE06 for the band edges that are marked so", "program": "dft", "known_error": "Magnets with a gap are untested, and on ten faces of other crystals ionisation energies were on average 0.8 eV too low in r²SCAN and 0.4 eV off in HSE06, and up to 1.7 and 1.1 too low. No slab in those tests had a U."}, "notes": ["The slab was started in the crystal's magnetic order, and no other was tried at the face.", "The band edges are the crystal's own, and leave out the face's states in the gap.", "The moments are sizes, for each element's outermost atoms, however deep those lie. Each is within a sphere whose radius is about 0.4 of its atom's shortest bond, so a change in that bond at the face changes the value by that alone.", "In the slab's middle, the orbitals that have a U started from the crystal's own filling. Near its faces they went on from a thinner slab's, which had started from that too. The free atoms were slightly shaken. The outer ions' other fillings weren't searched, and one may lie lower.", "The slab is bare and stoichiometric. A learned potential (PET-OMat) chose its cut and starting positions, from which r²SCAN+U+rVV10 relaxed it, with its middle held. A reconstruction may have been missed.", "The remaining notes are on the crystal's structure and ground state.", "In our tests on oxides, the gap in r²SCAN with a U missed measured ones by 0.5 eV on average, and was about as often too wide as too narrow.", "r²SCAN+U+rVV10 can choose the wrong magnetic order, or give one to a crystal that really has none."], "caution": "Some of these results are doubtful; see the notes after them.", "values": {"surface_energy_J_per_m2": 0.39, "ionisation_energy_eV": 4.85, "electron_affinity_eV": 1.08, "ionisation_energy_hse06_eV": 5.47, "electron_affinity_hse06_eV": 0.47, "gap_at_face_eV": 3.56, "filled_surface_states_above_valence_top_eV": 0.21, "tensile_surface_stress_averaged_over_directions_N_per_m": 0.0, "outer_atoms_move_out_from_slab_middle_A": {"H": -0.22}, "moment_within_spheres_of_topmost_atoms_μB": {"Co": 2.62}, "their_moment_within_spheres_in_the_crystal_μB": {"Co": 2.64}}, "structure": {"cell": {"a": 6.674, "b": 6.151, "c": 12.075, "beta": 112.79}, "sites": [["K", "4e", 0.228, 0.1384, 0.3159], ["Co", "2a", 0, 0, 0], ["H", "4e", 0.1968, 0.6582, 0.3625], ["H", "4e", 0.2104, 0.6956, 0.9773], ["H", "4e", 0.3112, 0.1829, 0.574], ["H", "4e", 0.4315, 0.094, 0.1087], ["C", "4e", 0.2593, 0.6436, 0.1759], ["O", "4e", 0.1084, 0.727, 0.4033], ["O", "4e", 0.1235, 0.6975, 0.6508], ["O", "4e", 0.3009, 0.1619, 0.0487], ["O", "4e", 0.3169, 0.5484, 0.2782], ["O", "4e", 0.337, 0.5781, 0.0988]], "relaxed_in": "r²SCAN+U+rVV10 (U = 2.3 eV on Co)", "starting_structure": "a measured one from the Crystallography Open Database", "slab": {"atoms": 138, "thickness_A": 15.8, "surface_cell": {"a": 6.15, "b": 14.11, "gamma": 90.0}}}, "ground_state": {"method": "r²SCAN+U+rVV10", "program": "dft", "energy_above_hull_meV_per_atom": 0, "magnetic_order": "ferromagnetic", "kind_of_order_is_decided_in_this_method": false}, "notes_on_the_results": {"notes": ["In HSE06 the crystal and the slab may have their open shells in different states, so its band edges are less sure.", "The cut breaks 9.2 K–O (2.72 to 2.93 Å) bonds per nm², besides 4.6 K–O (2.97 Å) contacts and 4.6 H···O (1.66 Å) hydrogen bonds, for the two new faces together.", "The remaining notes are on the crystal's structure and ground state.", "The magnetic order is undecided, since the lowest states are too close to rank with confidence."]}, "run_times": {"this_property": ["The learned potential PET-OMat, first guess at the structure, which DFT may not use (46 atoms): 17 s on 4 vCPUs (AMD EPYC).", "The learned potential PET-OMat, screening and relaxations of candidate slabs, 4 runs: from 5.4 min (at most 96 atoms, 1 face) to 23 min (at most 200 atoms, 8 faces) on 16 vCPUs (AMD EPYC), summing to 49 min.", "r²SCAN+U+rVV10 relaxation in a fixed cell, 9 runs (spin-polarised): from 62 s (46 atoms, 32 k-points, 6 steps) to 8.1 min (92 atoms, 6 k-points, cell with vacuum, 7 steps) on 16 vCPUs, summing to 28 min.", "r²SCAN+U+rVV10 single point, 12 runs (spin-polarised): from 21 s (46 atoms, 40 k-points) to 2.1 min (138 atoms, 8 k-points, cell with vacuum) on 16 vCPUs (AMD EPYC), summing to 12 min.", "r²SCAN+U+rVV10 single point with band energies, 5 runs (spin-polarised): from 12 s (46 atoms, 18 k-points, bands at 1 k-point) to 4.9 min (138 atoms, 8 k-points, bands at 17 k-points, cell with vacuum) on 16 vCPUs (AMD EPYC), summing to 14 min.", "HSE06 single point with band energies (46 atoms, 12 k-points, bands at 2 k-points, spin-polarised): 77 s on 16 vCPUs (AMD EPYC).", "HSE06 single point, 3 runs (92 atoms, spin-polarised, cell with vacuum): from 2.2 min (2 k-points) to 4.8 min (4 k-points) on 16 vCPUs (AMD EPYC), summing to 9.6 min.", "Together these used 31 vCPU-hours.", "These runs were for 3 cuts of its faces together."]}}